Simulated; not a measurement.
{"formula": "Nb3Se5Cl7", "space_group": "P2_1/m", "property": "the gap, split-off energies, and Rashba and valley splittings of an insulator", "method": {"name": "a study of the band edges with spin–orbit coupling, starting from the crystal as relaxed in r²SCAN+rVV10", "program": "dft", "settings": {"functional": "r2SCAN"}, "run_in": "r²SCAN with spin–orbit coupling", "as_run": ["The DFT code calculated the crystal again in r²SCAN with spin–orbit coupling, self-consistently and with no atom moved."], "in_general": "The DFT code finds the band edges self-consistently with spin–orbit coupling, on the ground state's structure. A Rashba or other linear coefficient is half the slope at which the spins' branches part, from where time reversal joins them. In r²SCAN, split-off energies lie typically 5% under the measurements in Carrier and Wei (arXiv:cond-mat/0403409). One giant Rashba splitting matches Sakano's photoemission (arXiv:1205.3005). The gaps are too narrow. The DFT code gives the levels and spins. Our own scripts take their differences and slopes, and take the crystal field out of a split-off energy by Hopfield's model."}, "notes": ["The DFT code calculated the crystal again in r²SCAN with spin–orbit coupling, self-consistently and with no atom moved.", "The crystal has an inversion, which with time reversal keeps every level twofold, so no band's spins are split."], "values": {"band_gap_with_spin–orbit_coupling_in_r²SCAN_in_eV": 1.25, "split-off_energy_of_the_valence_edge_in_r²SCAN_in_eV": null, "spin_splitting_at_the_valence_edge_in_r²SCAN_in_meV": 0, "linear_coefficient_of_the_valence_edge's_spin_splitting_in_r²SCAN_in_eV_Å": 0, "share_of_Rashba's_pattern_in_the_valence_edge's_spins_in_r²SCAN_in_%": 0, "share_of_the_valence_edge's_spins_on_one_axis_in_r²SCAN_in_%": null, "overall_share_of_the_valence_edge's_spins_on_one_axis_in_r²SCAN_in_%": null, "split-off_energy_of_the_conduction_edge_in_r²SCAN_in_eV": null, "spin_splitting_at_the_conduction_edge_in_r²SCAN_in_meV": 0, "linear_coefficient_of_the_conduction_edge's_spin_splitting_in_r²SCAN_in_eV_Å": 0, "share_of_Rashba's_pattern_in_the_conduction_edge's_spins_in_r²SCAN_in_%": 0, "share_of_the_conduction_edge's_spins_on_one_axis_in_r²SCAN_in_%": null, "overall_share_of_the_conduction_edge's_spins_on_one_axis_in_r²SCAN_in_%": null, "valley_splitting_of_the_valence_edge_in_r²SCAN_in_meV": 0}, "structure": {"cell": {"a": 7.62, "b": 12.661, "c": 8.093, "beta": 106.88}, "sites": [["Nb", "2e", 0.0958, 0.25, 0.018], ["Nb", "4f", 0.4769, 0.1096, 0.4405], ["Se", "2e", 0.0719, 0.25, 0.7322], ["Se", "4f", 0.2112, 0.5298, 0.3728], ["Se", "4f", 0.3131, 0.026, 0.6548], ["Cl", "2e", 0.2103, 0.25, 0.3713], ["Cl", "2e", 0.5547, 0.25, 0.6833], ["Cl", "2e", 0.6754, 0.25, 0.3525], ["Cl", "4f", 0.1078, 0.6171, 0.9613], ["Cl", "4f", 0.3526, 0.1169, 0.0984]], "relaxed_in": "r²SCAN+rVV10", "starting_structure": "a measured one from the Crystallography Open Database"}, "notes_on_the_results": {"notes": ["Band gap with the coupling: 1.25 eV, indirect, from a point near k = (0.52, 0, −0.29) to the zone-boundary point k = (0, 0, 0.5), against 1.25 eV without it. At the valence edge's k-point the direct gap is only 47 meV wider. Here k is in the reciprocal axes of the conventional cell.", "Without the coupling, neither edge is a threefold level that lies clear of the other bands, so no split-off energy is given."]}, "run_times": {"this_calculation": ["r²SCAN single point (30 atoms, 12 k-points): 20 s on 4 vCPUs (AMD EPYC).", "r²SCAN single point (30 atoms, 63 k-points): 11 s on 16 vCPUs (AMD EPYC).", "r²SCAN single point with band energies, 3 runs (30 atoms, 12 k-points): from 10 s (bands at 17 k-points) to 56 s (bands at 70 k-points) on 16 vCPUs, summing to 97 s.", "r²SCAN+SOC single point with band energies (30 atoms, 12 k-points, with a search for the band edges over many further k-points): 94 s on 16 vCPUs (AMD EPYC).", "Together these used 55 vCPU-minutes."]}}